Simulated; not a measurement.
{"formula": "Ca3Bi2", "space_group": "P-3m1", "property": "lattice thermal conductivity", "of": {"temperature_K": 300}, "method": {"name": "the phonons' Boltzmann equation with three-phonon, four-phonon and isotope scattering, and wave-like tunnelling between branches, on forces from r²SCAN+rVV10", "program": "The DFT code, phono3py 4.13 and FourPhonon 1.3, with our own scripts for the force constants", "known_error": "In our test of r²SCAN near 300 K on 44 crystals that are bonded in three dimensions, it lay typically 13% above single crystals' measured values and 50% above polycrystals', and one in ten was off by a factor of 2."}, "notes": ["The conductivity is a mean over directions, for the perfect lattice as it is at 0 K, whether or not that survives to this temperature.", "The force constants were fitted to the forces in 114 randomly displaced supercells, with Born charges found by perturbation theory with r²SCAN.", "The strongest bonds set the cubic forces' share, which says little of a loosely held atom.", "The carriers' medians are weighted by the heat that each mode carries, and that of the free path needn't be the product of the other two. These medians follow whichever modes still carry the heat, so more scattering can raise them.", "Branches are counted from the lowest at each wavevector.", "The phonons' mesh has 2,475 wavevectors, and a listed mode's share of the heat is that of all its equivalent wavevectors together. The modes nearest Γ also stand for the longer waves that the mesh misses, so their shares, and those of the lowest frequencies, depend on the mesh.", "Tunnelling between branches is in the conductivity, and is left out of the shares of the heat and of the medians.", "An element's sites are numbered in the order in which the structure lists them.", "Wavevectors q are in the reciprocal axes of the conventional cell.", "The vibrations are calculated without spin–orbit coupling, which can shift them with such heavy atoms.", "The remaining notes are on the crystal's structure and ground state.", "Without spin–orbit coupling, the gap in r²SCAN+rVV10 of a compound of Pb, Bi or Po can be far wider than the real one, as it is in PbTe and Bi₂Te₃.", "With spin–orbit coupling a gap in r²SCAN+rVV10 is usually too narrow, so it needn't be nearer the real one than the gap without."], "caution": "The crystal's structure or ground state is in some doubt; see the notes after the results.", "values": {"conductivity_W_per_m_K": 2.0, "conductivity_by_axis_W_per_m_K": {"a": 1.9, "b": 1.9, "c": 2.2}, "isotopically_pure_conductivity_W_per_m_K": 2.0, "conductivity_in_100_nm_grains_W_per_m_K": 1.3, "conductivity_by_axis_within_one_100_nm_grain_W_per_m_K": {"a": 1.2, "b": 1.2, "c": 1.6}, "frequency_below_which_heat_is_carried_in_100_nm_grains_cm-1": {"50%": 37, "90%": 119}, "percent_of_heat_by_the_lowest_three_branches_in_100_nm_grains": 78, "lattice_thermal_diffusivity_mm2_per_s": 1.7, "isochoric_heat_capacity_MJ_per_m3_K": 1.15, "heat_carriers": {"median_free_path_nm": 31, "median_speed_km_per_s": 2.1, "median_lifetime_ps": 14, "percent_of_heat_capacity_that_carries_half_the_heat": 0.89}, "frequency_below_which_heat_is_carried_cm-1": {"50%": 27, "90%": 66}, "percent_of_heat_by_frequency_cm-1": {"0 to 20": 34, "20 to 40": 36, "40 to 60": 18, "60 to 80": 4, "80 to 100": 0, "100 to 120": 1, "120 to 140": 1, "140 to 160": 1, "over 160": 4}, "percent_of_heat_by_branch": {"1": 26, "2": 29, "3": 31, "4": 3, "5": 3, "6": 1, "7 to 15": 7}, "modes_that_carry_the_most_heat": [{"branch": 3, "at": "q = (1/15, 0, 0)", "equivalent_wavevectors": 6, "frequency_cm-1": 17, "speed_km_per_s": 3.3, "lifetime_ps": 140, "percent_of_heat": 8.9}, {"branch": 2, "at": "q = (1/15, 0, 1/11)", "equivalent_wavevectors": 6, "frequency_cm-1": 13, "speed_km_per_s": 2.1, "lifetime_ps": 200, "percent_of_heat": 4.3}, {"branch": 3, "at": "q = (0, 1/15, 1/11)", "equivalent_wavevectors": 6, "frequency_cm-1": 23, "speed_km_per_s": 3.5, "lifetime_ps": 70, "percent_of_heat": 3.9}, {"branch": 2, "at": "q = (1/15, 0, 0)", "equivalent_wavevectors": 6, "frequency_cm-1": 11, "speed_km_per_s": 2.2, "lifetime_ps": 75, "percent_of_heat": 2.0}, {"branch": 3, "at": "q = (1/15, 0, 1/11)", "equivalent_wavevectors": 6, "frequency_cm-1": 21, "speed_km_per_s": 3.2, "lifetime_ps": 36, "percent_of_heat": 1.8}, {"branch": 1, "at": "q = (0, 0, 1/11)", "equivalent_wavevectors": 2, "frequency_cm-1": 9, "speed_km_per_s": 2.2, "lifetime_ps": 190, "percent_of_heat": 1.5}, {"branch": 1, "at": "q = (1/15, 0, 0)", "equivalent_wavevectors": 6, "frequency_cm-1": 8, "speed_km_per_s": 1.8, "lifetime_ps": 81, "percent_of_heat": 1.4}, {"branch": 1, "at": "q = (1/15, 1/15, 1/11)", "equivalent_wavevectors": 12, "frequency_cm-1": 15, "speed_km_per_s": 2.1, "lifetime_ps": 38, "percent_of_heat": 1.4}], "heat_capacity_weighted_anharmonic_linewidth_percent_of_frequency": 3.7, "cubic_forces_at_classical_thermal_displacements_percent_of_harmonic": 20, "four_phonon_percent_of_heat_carrying_phonons_scattering": 12, "tunnelling_percent_of_conductivity": 6}, "structure": {"cell": {"a": 5.206, "c": 7.456}, "sites": [["Ca", "1a", 0, 0, 0], ["Ca", "2d", "1/3", "2/3", 0.3376], ["Bi", "2d", "1/3", "2/3", 0.7802]], "relaxed_in": "r²SCAN+rVV10", "starting_structure": "a calculated one from the Open Quantum Materials Database"}, "ground_state": {"method": "r²SCAN+rVV10", "program": "dft", "energy_above_hull_meV_per_atom": 27, "magnetic_order": "none"}, "notes_on_the_results": {"notes": ["The conductivity would be 17% higher without four-phonon scattering, and unchanged in the relaxation-time approximation.", "Our own correction for the longest sound waves, which phono3py's mesh samples poorly, gives 11% of the conductivity.", "The grains' walls are taken to scatter every phonon. The conductivity in grains includes 0.11 W/(m K) of tunnelling, which was calculated again with the walls' scattering added to the modes' widths. The values by axis within one grain include tunnelling.", "Tunnelling isn't calculated again for the mean values without four-phonon scattering and with one isotope of each element, but is held at 0.11 W/(m K).", "By the fitted force constants, the lowest optical mode at Γ is 60 cm⁻¹, moving the atoms mostly perpendicular to c, with 91% of its kinetic energy on Bi; and the lowest mode of the waves that double the cell, at L, is 22 cm⁻¹, moving the atoms mostly along c, with 76% of its kinetic energy on Bi and 24% on Ca (17% on Ca2). Under 40 cm⁻¹ the fit can be off by tens of cm⁻¹, and can hide a weak instability. A mode can be low because its atoms are heavy, so these shares needn't show which atom is held most loosely.", "A separate calculation of its harmonic spectrum, by frozen waves, found no imaginary mode at its own wavevectors.", "The remaining notes are on the crystal's structure and ground state.", "The crystal lies 27 meV per atom above another structure of this formula, one from our own calculations in space group Pnma."]}, "run_times": {"this_property": ["Drawing of randomly displaced supercells: 1 s on 4 vCPUs (AMD EPYC).", "r²SCAN+rVV10 single point, 52 runs: from 8 s (30 atoms, 2×2×2 k-mesh) to 24 s (30 atoms, 18 k-points) on 16 vCPUs (AMD EPYC), summing to 11 min.", "r²SCAN+rVV10 single point, 66 runs: from 15 s (20 atoms, 2×2×2 k-mesh) to 30 s (25 atoms, 8 k-points) on 4 vCPUs (AMD EPYC), summing to 24 min.", "r²SCAN DFPT permittivity and Born charges with their ground state (5 atoms, 144 k-points, further k-points of its own for the field's response): 26 s on 16 vCPUs (AMD EPYC).", "phono3py and FourPhonon, phonon Boltzmann transport with three-phonon scattering and randomly sampled four-phonon processes, after a fit of force constants to given forces (5 atoms, 2,475 three-phonon q-points): 2.5 min on 16 vCPUs (AMD EPYC).", "Together these used 5.3 vCPU-hours."]}}